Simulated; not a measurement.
{"formula": "Mg2Pd2Sn", "space_group": "Immm", "property": "optical response and colour of a metal", "method": {"name": "r²SCAN", "program": "dft", "known_error": "In our tests on 21 metals, its reflectance near 633 nm missed the measured one by 4 percentage points in the median, but by 19 to 28 in copper, TiN and AuAl₂, and in an earlier test by 38 in VN."}, "notes": ["The spectrum is that of independent particles, without local fields or spin–orbit coupling. The free electrons' damping isn't calculated, but taken as 0.1 eV. The transitions between bands are smeared by 0.1 eV, and their lifetimes, which would smooth peaks and dips, are left out.", "The lowest plasmon is taken as the first energy at which ε₁ rises through zero with an ε₂ under 2, or under 5 if that zero is sharp. The strongest peak of energy loss can lie far higher. Over 8 eV ε₁ often grazes zero, so the plasmon can be many eV wide, and another zero could have counted. Its energy hasn't been tested against measurement."], "values": {"unscreened_plasma_energy_of_free_electrons_eV": 5.87, "least_unscreened_plasma_energy_over_polarisations_eV": 4.48, "polarisation_of_plasmon_and_onset": "along a", "lowest_plasmon_eV": 13.73, "interband_onset_eV": null, "reflectance_percent": {"450 nm": 52, "550 nm": 51, "633 nm": 55, "650 nm": 56}, "permittivity_at_633_nm": {"ε1": -3.6, "ε2": 9.7}, "dip_in_reflectance": {"wavelength_nm": 410, "reflectance_percent": 48}, "interband_ε2": {"0.5 eV": 28, "0.75 eV": 43, "1 eV": 25, "1.25 eV": 15, "1.5 eV": 13, "2 eV": 9.2, "3 eV": 12, "5 eV": 5.4}, "plasmonic_quality_−ε1/ε2_at_633_nm": 0.37, "colour_CIELAB": {"L*": 77, "a*": 3, "b*": 1, "C*": 3}, "sunlight_absorbed_by_an_opaque_piece_percent": 37, "daylight_through_a_10_nm_film_percent": 35, "width_of_hyperbolic_range_eV": 0.0, "absorption_of_a_small_sphere_in_water_um2_per_um3": {"400 to 700 nm": 20, "700 to 1350 nm": 6.1}, "mean_interband_ε2_from_800_to_2500_nm": 26}, "structure": {"cell": {"a": 4.381, "b": 5.612, "c": 7.603}, "sites": [["Mg", "4i", 0, 0, 0.3078], ["Pd", "4g", 0, 0.2629, 0], ["Sn", "2b", 0, 0.5, 0.5]], "relaxed_in": "r²SCAN", "starting_structure": "a guess, made by putting other elements into a known structure and scaling its cell"}, "ground_state": {"method": "r²SCAN", "program": "dft", "energy_above_hull_meV_per_atom": 90, "magnetic_order": "none"}, "notes_on_the_results": {"notes": ["A reflectance is a flat surface's at normal incidence, and the colour is that of its mirror reflection in daylight. They and ε are means over polarisations. The film is free-standing, and the sunlight is AM1.5G. The sphere is far smaller than the wavelength, and a value for a range is a mean over photon energy. The dip is the lowest clear local minimum from 390 to 750 nm, and its place is only rough.", "The crystal is so anisotropic that the film is calculated from the whole tensor of ε, and not from its mean. The film's value is the daylight that passes through flat grains which are much wider than the wavelength, averaged over all their orientations, for unpolarised light that falls face on. A single crystal 10 nm thick would pass 31 to 39%, depending on its orientation. A film whose grains are far smaller than its thickness would pass 35%, by Bruggeman's effective medium. We haven't tested either model of the grains against a measured film, and grains of a size between them can give a value outside both.", "The free electrons' plasma energy is 5.87 eV (7.3 along a, 4.5 along b and 5.5 along c). The plasmon is given for light polarised along a, where the crystal conducts best. With the transitions between bands, the lowest plasmon lies at 13.73 eV, where that polarisation's ε₁ rises through zero and ε₂, with the free electrons' part, is 0.98.", "Up to 8 eV, the mean ε₂ of the transitions between bands has local peaks of 44 at 0.7 eV and 14 at 2.6 eV. For light polarised along a, the ε₂ of the transitions between bands is already over 1 at 0.3 eV, the lowest energy that is looked at, so no onset is given. A clear window, in which it stays under 1 just above the plasmon, is looked for only where the plasmon lies under 5 eV.", "At 633 nm, by axis, ε is −13 + 8.5i along a, 6.4 + 9.5i along b and −4.6 + 11i along c. Depending on the polarisation, it reflects 76% along a, 35% along b and 54% along c, a contrast of 40 points by the unrounded values.", "The absorption of a small sphere of it in water has no strong, clear peak between 0.5 and 5 eV, but rises to 93 μm² per μm³ by 5 eV. The sphere's plasmon needs ε₁ near −3.5 and a small ε₂.", "From 1.62 eV to 3.18 eV, ε₁ is negative for one polarisation and positive for another. But to count as hyperbolic it has to be larger in size than ε₂ in both, and no such range is 0.05 eV wide. Within that stretch it comes nearest at 2.16 eV, where ε is −9.2 + 8.1i along a, 9.5 + 11i along b and −2.5 + 10i along c.", "The remaining notes are on the crystal's structure and ground state.", "Another structure of this formula, one from Alexandria in space group P4/mbm, lies 26 meV per atom below the crystal."]}, "run_times": {"this_property": ["r²SCAN single point with independent-particle optics (5 atoms, 600 k-points, 74 bands, k·p interpolation between the k-points): 2.1 min on 4 vCPUs (Intel Xeon)."]}}